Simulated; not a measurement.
{"formula": "Ag6SeS2", "space_group": "C2/m", "property": "refractive index and optical absorption", "method": {"name": "r²SCAN by independent particles, moved to HSE06's gap, without excitons, local fields, phonons or spin–orbit coupling", "program": "dft", "known_error": "In our tests on 54 crystals with direct gaps over 1.2 eV, it missed the refractive index measured below the gap by 3% on average, while Abbe numbers were about a quarter too high, and absorption near the edge was often only half the measured."}, "notes": ["The onsets share the error of HSE06's gap. In our tests on 80 compounds of Cu or Ag, HSE06 missed the measured gap by 0.35 eV on average, and was usually too narrow.", "The remaining notes are on the crystal's structure and ground state.", "r²SCAN puts Cu's and Ag's filled d levels too high, so such a compound's gap is typically 0.6 to 1.1 eV too narrow, and can close."], "caution": "Some of these results are doubtful; see the notes after them.", "structure": {"cell": {"a": 13.289, "b": 4.308, "c": 8.274, "beta": 116.99}, "sites": [["Ag", "4i", 0.0519, 0, 0.3371], ["Ag", "4i", 0.2924, 0, 0.4231], ["Ag", "4i", 0.3646, 0, 0.8428], ["Se", "2a", 0, 0, 0], ["S", "4i", 0.1536, 0, 0.6705]], "relaxed_in": "r²SCAN", "starting_structure": "a calculated one from the Alexandria database"}, "values": {"refractive_index_at_long_wavelengths": 2.93, "electronic_permittivity": 8.58, "refractive_index_at_589_nm": 3.38, "refractive_index_at_589_nm_by_polarisation": {"along b": 2.83, "perpendicular to the bc plane": 3.56, "along c": 3.76}, "birefringence_at_long_wavelengths": 0.212, "birefringence_at_589_nm": 0.934, "abbe_number": null, "onset_of_direct_absorption_at_1_per_μm_eV": 1.09, "onset_above_band_gap_eV": 0.37, "onset_of_direct_absorption_at_10_per_μm_eV": 1.79, "direct_absorption_at_589_nm_per_μm": 17, "efficiency_of_an_ideal_solar_cell_0.5_μm_thick_by_direct_absorption_percent": 17.3}, "ground_state": {"method": "r²SCAN", "program": "dft", "energy_above_hull_meV_per_atom": 82, "magnetic_order": "none"}, "notes_on_the_results": {"notes": ["Every transition is moved up by 0.57 eV, which makes the least direct gap 1.02 eV, as in HSE06. The band gap in HSE06 is 0.72 eV, and without phonons nothing is absorbed between the two.", "The transition across r²SCAN's least direct gap, at Γ, is weak: its Kane energy 2|p|²/m is 0.39 eV, as a mean over polarisations. The first transition at that point whose mean Kane energy is 1 eV or more lies 1.17 eV higher.", "Some polarisation reaches 1 per μm at 1.03 eV, and at 1.74 eV all of them do, a spread of 0.71 eV. The first polarisation lies along b and the last nearly perpendicular to the ab plane, 90° apart.", "Up to 8 eV, the mean ε₂, smoothed by 0.1 eV, has peaks of 6.9 at 2.4 eV and 7.6 at 4.0 eV.", "Light of 589 nm lies above the direct gap, so the index there is the real part of a complex one, which we haven't tested and which can change fast with the wavelength. The mean index doesn't rise from 656 nm to 486, where it is 3.39 and 2.88, so it has no Abbe number.", "Sunlight (AM1.5G) offers 59.6 mA/cm² above the band gap of 0.72 eV, of which a film 500 nm thick on a mirror, with no reflection at its front, absorbs 43.2 by direct transitions. With only the radiative loss of a perfect absorber with that gap, a film's efficiency would be 17.3%. With so indirect a gap a real film also absorbs with a phonon's help, as silicon does, and could be far more efficient. That is as uncertain as the absorption near the edge.", "The shift exceeds the gap that it corrects, so the strength of the absorption near the edge is uncertain."]}, "run_times": {"this_property": ["HSE06 single point with band energies (9 atoms, 80 k-points, bands at 2 k-points): 47 s on 16 vCPUs (AMD EPYC).", "HSE06 single point (9 atoms, 80 k-points): 94 s on 16 vCPUs (AMD EPYC).", "r²SCAN single point with independent-particle optics (9 atoms, 189 k-points, 111 bands, k·p interpolation between the k-points): 74 s on 4 vCPUs (AMD EPYC).", "r²SCAN single point with independent-particle optics (9 atoms, 189 k-points, 1 k-point for the optics, 12 empty bands): 28 s on 4 vCPUs (AMD EPYC).", "Together these used 44 vCPU-minutes."]}}